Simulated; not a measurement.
{"reaction": "Co(SiCl3)(CO)4 → Co(CO)4 + SiCl3", "what": "Loss of SiCl3 from tetracarbonyl(trichlorosilyl)cobalt as a radical, in the gas", "ligands": {"SiCl3": "trichlorosilyl", "CO": "carbonyl"}, "about": "Each species is calculated as one uncharged molecule in vacuum, in its lowest form found, whatever its form in a real solid, liquid or vapour. Molecules are chosen to fill series, and some have never been made.", "series": ["Loss of X from Co(CO)4X as a radical, in the gas"], "method": {"program": "The DFT code, in Gaussian basis sets, with all electrons and scalar relativity (X2C).", "structures": "Shapes, conformers and spins were searched with the learned potential OrbMol-v2. The lowest few of each spin were then relaxed in PBE0-D3(BJ), which also gave the harmonic vibrations. That used x2c-TZVPPall on C and H, and the energies' basis on other atoms.", "energies": "Single points on those structures, each with a search for lower electronic states, in x2c-TZVPPall (quadruple zeta from K on) with added diffuse functions, and with no counterpoise correction. Open shells are unrestricted, and so is a singlet where that lowers it. Each species has the spin that is lowest in ωB97M-V, which is the main method. ωB97M(2) is a double hybrid. Its second-order term can fail badly for a partly filled d shell, above all in the first row.", "CCSD(T)": "On restricted Hartree–Fock orbitals, in x2c-TZVPPall, plus MP2's change on going to x2c-QZVPPall with added diffuse functions. Hf to Hg instead have cc-pwCVTZ-PP and cc-pwCVQZ-PP, with core potentials. The valence is correlated, with any shells just under it, and the rest is frozen. It isn't extrapolated to a complete basis.", "thermal_terms": "An ideal gas at 1 bar, of rigid rotors with PBE0-D3(BJ)'s unscaled harmonic vibrations. The entropy of modes under about 100 cm⁻¹ is damped by Grimme's formula. Only one conformer counts, so entropies and free energies of floppy molecules are rough. All the methods share these terms, and the spin–orbit shift.", "charges_and_bond_orders": "Intrinsic charges and spin populations come from the DFT code's own form of intrinsic atomic orbitals, and bond orders are Wiberg–Mayer indices in similar orbitals.", "spin_orbit_coupling": "Only degenerate radicals' first-order lowering is counted, from their PBE0 orbitals, or for a free atom from the DFT code's built-in PBE atom."}, "check_against_measurements": "This reaction counts as unchecked, as the check had too few cases like it. On 30 measured transition metals' bond enthalpies (nearly all to F, Cl or methyl, and none of them to Zr or Hf), ωB97M-V is off by a mean of 18 kJ/mol (4.8%), and passes the marks that were set beforehand.", "check_of_the_search": "Of 139 random reactions that were searched again, with 2.5 times the effort and other random starts, 0 of 263 species and 2 of 32 saddles came out over 4 kJ/mol lower. The largest fall in a barrier was 41 kJ/mol (13%). The reaction enthalpies moved by a mean of 0.1 kJ/mol (0.04%). That leaves out 1 whose repeat hadn't ended.", "doubts": ["Some of these results are doubtful; see the notes after them."], "products_less_reactants": {"enthalpy_at_298_K_kJ_per_mol": {"ωB97M-V": 248.2, "PBE0-D3(BJ)": 237.7, "r²SCAN-D4": 248.1, "ωB97M(2)": 344.8, "CCSD(T)": 270.4}, "agreement": "The 5 values agree on its sign. They span 107 kJ/mol, or 43% of ωB97M-V's.", "its_parts_kJ_per_mol": {"ωB97M-V electronic energy": 257.2, "spin–orbit shift": 0.0, "PBE0-D3(BJ) zero-point energy": -9.9, "heating to 298 K": 0.9}, "PBE0-D3(BJ)_entropy_at_298_K_J_per_mol_K": 209, "ωB97M-V_Gibbs_energy_at_1_bar_kJ_per_mol": {"298 K": 186, "500 K": 142, "700 K": 98}, "D3(BJ)_dispersion's_part_of_PBE0's_value_kJ_per_mol": 26.9}, "the_broken_bond_in_PBE0-D3(BJ)": {"ligand": "SiCl3", "distances_Å": {"Co–Si": 2.268}, "bond_order": 0.49, "relaxed_force_constant_N_per_m": 153, "ligand's_intrinsic_charge_e": -0.15, "ligand's_Bader_charge_e": 0.08, "electronic_energy_to_part_the_unrelaxed_fragments_kJ_per_mol": 257, "their_relaxation_afterwards_kJ_per_mol": {"the rest": -7, "the ligand": -4}}, "ceilings_on_the_rate": {"method": "A rough ceiling, as no path was searched: the equilibrium constant, times the rate at which the two products would rejoin if every collision of hard spheres 5 Å across did so, and at most kT/h. A barrier to rejoining, a change of spin or the need to line up makes the real rate lower, perhaps by powers of ten. It's the forward rate alone, in the high-pressure limit, so a small molecule at a reactor's pressure can be far slower, and a surface far faster. The rates aren't checked against measurements, and an error of 10 kJ/mol changes one 8-fold at 300 °C. The methods share their entropies, whose error can be tenfold too, and isn't in the spread.", "200 °C": {"log10_of_the_rate_per_s": {"ωB97M-V": -6.7, "PBE0-D3(BJ)": -5.5, "r²SCAN-D4": -6.6, "ωB97M(2)": -17.3, "CCSD(T)": -9.1}, "spread_across_methods_in_powers_of_ten": 11.8, "in_ωB97M-V": {"set_by": "the products' parting", "ΔH_kJ_per_mol": 246, "log10_of_the_prefactor_of_exp(−ΔH/RT)_per_s": 20.5}}, "300 °C": {"log10_of_the_rate_per_s": {"ωB97M-V": -1.9, "PBE0-D3(BJ)": -0.9, "r²SCAN-D4": -1.9, "ωB97M(2)": -10.7, "CCSD(T)": -3.9}, "spread_across_methods_in_powers_of_ten": 9.8, "in_ωB97M-V": {"set_by": "the products' parting", "ΔH_kJ_per_mol": 245, "log10_of_the_prefactor_of_exp(−ΔH/RT)_per_s": 20.5}}, "400 °C": {"log10_of_the_rate_per_s": {"ωB97M-V": 1.5, "PBE0-D3(BJ)": 2.3, "r²SCAN-D4": 1.5, "ωB97M(2)": -6.0, "CCSD(T)": -0.2}, "spread_across_methods_in_powers_of_ten": 8.3, "in_ωB97M-V": {"set_by": "the products' parting", "ΔH_kJ_per_mol": 244, "log10_of_the_prefactor_of_exp(−ΔH/RT)_per_s": 20.4}}}, "species": [{"species": "Co(SiCl3)(CO)4", "name": "tetracarbonyl(trichlorosilyl)cobalt", "formula": "C4Cl3CoO4Si", "spin": "singlet", "spins_tried": ["singlet", "triplet"], "starts_relaxed": {"by the learned potential": 22, "by DFT, until clearly higher": 4}, "in_PBE0-D3(BJ)": {"bonds_to_the_centre": [{"ligand": "SiCl3", "count": 1, "distances_Å": {"Co–Si": 2.268}, "bond_order": 0.49, "relaxed_force_constant_N_per_m": 153, "ligand's_intrinsic_charge_e": -0.15}, {"ligand": "CO", "count": 4, "distances_Å": {"Co–C": 1.779}, "bond_order": 0.65, "relaxed_force_constant_N_per_m": 268, "ligand's_intrinsic_charge_e": -0.12}], "angles_degrees": {"C–Co–C": [96, 119], "C–Co–Si": [84, 180]}, "centre's_charge_e": {"intrinsic": 0.57, "Bader": 0.34}, "dipole_moment_D": 2.55, "highest_filled_level_eV": -8.16, "orbital_gap_eV": 6.42, "zero_point_energy_kJ_per_mol": 107.8, "entropy_at_298_K_J_per_mol_K": 520, "strongest_harmonic_infrared_bands_[cm⁻¹,km/mol]": [[586, 149], [603, 338], [2144, 1897], [2161, 445], [2215, 317]], "atoms_Å": "Co 0.000 0.000 0.000; Cl 1.412 1.947 2.670; Si 0.120 0.416 2.226; Cl 0.768 -1.209 3.297; Cl -1.693 0.948 3.026; C 1.742 -0.330 0.142; O 2.853 -0.545 0.203; C -1.159 -1.263 0.473; O -1.901 -2.075 0.746; C -0.094 -0.326 -1.747; O -0.153 -0.534 -2.858; C -0.556 1.686 -0.111; O -0.914 2.756 -0.212"}}, {"species": "Co(CO)4", "name": "tetracarbonylcobalt", "formula": "C4CoO4", "spin": "doublet", "⟨S²⟩_in_ωB97M-V": 0.78, "starts_relaxed": {"by the learned potential": 16, "by DFT, until clearly higher": 2}, "in_PBE0-D3(BJ)": {"bonds_to_the_centre": [{"ligand": "CO", "count": 3, "distances_Å": {"Co–C": 1.809}, "bond_order": 0.68, "relaxed_force_constant_N_per_m": 240, "ligand's_intrinsic_charge_e": -0.17}, {"ligand": "CO", "count": 1, "distances_Å": {"Co–C": 1.819}, "bond_order": 0.69, "relaxed_force_constant_N_per_m": 206, "ligand's_intrinsic_charge_e": -0.15}], "angles_degrees": {"C–Co–C": [98, 99, 118]}, "centre's_charge_e": {"intrinsic": 0.67, "Bader": 0.63}, "centre's_intrinsic_spin_population": 0.98, "dipole_moment_D": 0.36, "highest_filled_level_eV": -7.06, "orbital_gap_eV": 3.74, "zero_point_energy_kJ_per_mol": 84.7, "entropy_at_298_K_J_per_mol_K": 410, "strongest_harmonic_infrared_bands_[cm⁻¹,km/mol]": [[446, 22], [482, 23], [516, 185], [2121, 2592], [2133, 753]], "atoms_Å": "Co 0.000 0.000 0.000; C -1.481 -0.286 1.000; O -2.416 -0.495 1.609; C 1.608 -0.307 0.771; O 2.618 -0.530 1.238; C -0.090 1.251 -1.305; O -0.149 2.009 -2.148; C -0.088 -1.485 -1.046; O -0.144 -2.411 -1.698"}}, {"species": "SiCl3", "name": "trichlorosilyl radical", "formula": "Cl3Si", "smiles": "Cl[Si](Cl)Cl", "spin": "doublet", "⟨S²⟩_in_ωB97M-V": 0.752}], "notes_on_the_results": {"doubts": ["The reaction energy by ωB97M(2) lies 97 kJ/mol outside the range of ωB97M-V, PBE0-D3(BJ) and r²SCAN-D4. Either side may be wrong, as where one determinant describes a species badly.", "CCSD(T) is unsure for Co(SiCl3)(CO)4, whose T1 diagnostic is 0.043."]}, "run_times": ["search over shapes, conformers and spins, with the learned potential OrbMol-v2, 3 runs (4 to 13 atoms): 11 to 153 s each on 4 vCPUs (AMD EPYC).", "PBE0-D3(BJ) relaxations and vibrations, in the DFT code (13 atoms): 1,359 s on 8 vCPUs (AMD EPYC).", "single points in four functionals, with PBE0's charges and bond orders, in the DFT code (13 atoms): 281 s on 8 vCPUs (AMD EPYC).", "PBE0-D3(BJ) relaxations and vibrations, in the DFT code, 2 runs (4 to 9 atoms): 72 to 779 s each on 4 vCPUs (AMD EPYC).", "single points in four functionals, with PBE0's charges and bond orders, in the DFT code, 2 runs (4 to 9 atoms): 17 to 145 s each on 4 vCPUs (AMD EPYC).", "CCSD(T) in a triple-zeta basis, and MP2 in a quadruple-zeta one, in the DFT code (13 atoms): 35 s on one H200.", "CCSD(T) in a triple-zeta basis, and MP2 in a quadruple-zeta one, in the DFT code, in which at least one calculation stopped for want of memory (9 atoms): 637 s on 16 vCPUs (AMD EPYC).", "CCSD(T) in a triple-zeta basis, and MP2 in a quadruple-zeta one, in the DFT code (9 atoms): 1,390 s on 32 vCPUs (AMD EPYC).", "CCSD(T) in a triple-zeta basis, and MP2 in a quadruple-zeta one, in the DFT code (4 atoms): 16 s on 8 vCPUs (AMD EPYC).", "PBE0-D3(BJ) single points of the two unrelaxed fragments, in the DFT code (9 atoms): 16 s on 8 vCPUs (AMD EPYC)."]}